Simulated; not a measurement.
{"formula": "MgZnTe2", "space_group": "P-4m2", "property": "phonon spectrum", "method": {"name": "harmonic phonons by finite displacements in r²SCAN+rVV10", "program": "The DFT code for the forces and phonopy 4.13 for the interpolation, with our own scripts for the force constants and sums", "known_error": "In our tests of r²SCAN on insulators without moments, the highest optical frequency at Γ, without any longitudinal shift, was typically 1.3% from the measured one (91 crystals) and the entropy at 298 K 1.2% (62), with nine in ten within about 6 and 4%, but one soft polar mode was 30% too low."}, "notes": ["The force constants are from frozen waves at 10 distinct wavevectors, on a superlattice that is at least 17 Å across.", "The LO–TO splitting is from Born charges and ε∞ found by perturbation theory with r²SCAN.", "The optical frequencies at Γ are without the shift of the longitudinal modes.", "The sums over the modes are given whether or not the crystal survives to each temperature, and leave out anharmonicity and thermal expansion.", "An instability between the calculated wavevectors could be missed, as could a weak one to a uniform strain.", "The Debye temperature is that of a Debye spectrum with the same mean frequency, and can lie far from the usual one, which rests on the sound waves.", "The dispersion's lines are in the reciprocal axes of the conventional cell, and run from Γ up to the wave that doubles the primitive cell. A point with * is interpolated, which is least sure for the lowest branches, and can make a real mode imaginary. At ζ = 0 the longitudinal modes have their shift for that direction.", "The values leave out spin–orbit coupling.", "The remaining notes are on the crystal's structure and ground state.", "The gap in r²SCAN+rVV10 is typically 20 to 30% too narrow, by our tests.", "With spin–orbit coupling a gap in r²SCAN+rVV10 is usually too narrow, so it needn't be nearer the real one than the gap without."], "caution": "The crystal's structure or ground state is in some doubt; see the notes after the results.", "structure": {"cell": {"a": 4.409, "c": 6.319}, "sites": [["Mg", "1a", 0, 0, 0], ["Zn", "1c", 0.5, 0.5, 0.5], ["Te", "2g", 0, 0.5, 0.2651]], "relaxed_in": "r²SCAN+rVV10", "starting_structure": "a calculated one, made by putting other elements into a structure from the Materials Project or the Crystallography Open Database and relaxing it with the learned potential PET-OMat"}, "values": {"has_imaginary_modes": false, "highest_frequency_cm-1": 306, "optical_frequencies_at_gamma_cm-1": [55, 55, 135, 166, 166, 173, 249, 249, 280], "highest_longitudinal_frequency_at_gamma_cm-1": 306, "frequencies_at_zone_boundary_cm-1": {"R": [38, 40, 43, 43, 129, 129, 166, 166, 170, 249, 268, 272], "Z": [38, 38, 54, 54, 82, 99, 164, 164, 191, 246, 246, 305], "X": [43, 50, 65, 78, 106, 114, 165, 166, 174, 247, 261, 270], "M": [52, 57, 57, 57, 132, 133, 159, 168, 168, 254, 269, 269], "A": [62, 76, 76, 77, 121, 125, 163, 163, 165, 256, 257, 257]}, "dispersion_cm-1": {"(ζ, 0, 0)": {"ζ = 0": [0, 0, 0, 55, 55, 135, 165, 173, 179, 249, 272, 280], "ζ = 1/8*": [14, 21, 37, 55, 63, 133, 165, 171, 179, 249, 271, 276], "ζ = 1/4*": [27, 42, 54, 67, 77, 127, 165, 167, 178, 248, 268, 271], "ζ = 3/8*": [37, 52, 58, 79, 92, 121, 165, 166, 175, 247, 264, 270], "ζ = 1/2": [43, 50, 65, 78, 106, 114, 165, 166, 174, 247, 261, 270]}, "(ζ, ζ, 0)": {"ζ = 0": [0, 0, 0, 55, 55, 135, 165, 173, 179, 249, 272, 280], "ζ = 1/8*": [26, 27, 47, 63, 64, 130, 165, 168, 180, 248, 271, 273], "ζ = 1/4": [46, 48, 69, 75, 90, 124, 159, 165, 179, 250, 262, 271], "ζ = 3/8*": [54, 56, 63, 65, 119, 128, 157, 167, 174, 256, 262, 270], "ζ = 1/2": [52, 57, 57, 57, 132, 133, 159, 168, 168, 254, 269, 269]}, "(0, 0, ζ)": {"ζ = 0": [0, 0, 0, 55, 55, 135, 165, 165, 187, 249, 249, 306], "ζ = 1/8*": [12, 12, 24, 55, 55, 132, 165, 165, 187, 248, 248, 306], "ζ = 1/4*": [24, 24, 48, 56, 56, 123, 165, 165, 189, 247, 247, 306], "ζ = 3/8*": [33, 33, 55, 55, 69, 110, 164, 164, 190, 246, 246, 305], "ζ = 1/2": [38, 38, 54, 54, 82, 99, 164, 164, 191, 246, 246, 305]}}, "density_of_states": {"bin_width_cm-1": 20, "percent_of_modes": [0, 4, 18, 12, 2, 6, 7, 2, 21, 1, 0, 0, 12, 12, 1, 0]}, "mean_frequency_cm-1": 144, "mean_frequency_by_element_cm-1": {"Mg": 236, "Zn": 132, "Te": 104}, "debye_temperature_of_the_mean_frequency_K": 277, "widest_gap_cm-1": 55, "branch_groups": [{"branches": 6, "range_cm-1": [0, 135], "kinetic_energy_percent": {"Te": 76, "Zn": 17}}, {"branches": 3, "range_cm-1": [157, 191], "kinetic_energy_percent": {"Zn": 64, "Te": 35}}, {"branches": 3, "range_cm-1": [246, 306], "kinetic_energy_percent": {"Mg": 87, "Te": 12}}], "zero_point_energy_meV_per_atom": 26.8, "vibrational_free_energy_meV_per_atom": {"50 K": 26, "100 K": 20, "200 K": -5, "298 K": -41, "600 K": -194, "1000 K": -456}, "vibrational_entropy_J_per_K_mol_atoms": {"50 K": 6.8, "100 K": 16.3, "200 K": 30.2, "298 K": 39.5, "600 K": 56.4, "1000 K": 69.1}, "isochoric_heat_capacity_J_per_K_mol_atoms": {"50 K": 10.0, "100 K": 17.3, "200 K": 22.3, "298 K": 23.7, "600 K": 24.6, "1000 K": 24.8}, "isochoric_specific_heat_at_298_K_J_per_g_K": 0.275, "mean_on_site_force_constant_N_per_m": {"Mg": 86, "Zn": 79, "Te": 108}, "rms_displacement_along_one_axis_at_298_K_Å": {"Mg": 0.134, "Zn": 0.135, "Te": 0.119}, "rms_displacement_along_one_axis_at_0_K_Å": {"Mg": 0.062, "Zn": 0.052, "Te": 0.042}, "rms_displacement_by_axis_at_298_K_Å": {"Mg": {"c": 0.13, "perpendicular to c": 0.135}, "Zn": {"c": 0.137, "perpendicular to c": 0.133}, "Te": {"c": 0.118, "perpendicular to c": 0.119}}}, "ground_state": {"method": "r²SCAN+rVV10", "program": "dft", "energy_above_hull_meV_per_atom": 21, "magnetic_order": "none"}, "notes_on_the_results": {"notes": ["The zone's boundary is listed only where a wave doubles the cell. The softest mode there has 63% of its kinetic energy on Te and 37% on Zn, and moves the atoms mostly perpendicular to c.", "The remaining notes are on the crystal's structure and ground state.", "Another structure of this formula, one from Alexandria in space group I-42d, lies 6 meV per atom below the crystal."]}, "run_times": {"this_property": ["r²SCAN+rVV10 single point, 7 runs (4 atoms, 256 k-points): 15 to 29 s each on 4 vCPUs (AMD EPYC), summing to 3.0 min.", "r²SCAN+rVV10 single point, 37 runs: from 10 s (8 atoms, 128 k-points) to 26 s (16 atoms, 64 k-points) on 16 vCPUs (AMD EPYC), summing to 11 min.", "r²SCAN DFPT permittivity and Born charges with their ground state (4 atoms, 108 k-points, 500-point k-mesh for the density and further k-points of its own for the field's response): 49 s on 4 vCPUs (Intel Xeon 6975P-C).", "phonopy, phonon spectrum and thermal properties from given force constants (4 atoms): 1 s on 4 vCPUs (Intel Xeon).", "phonopy, phonon density of states from given force constants (4 atoms): 1 s on 4 vCPUs (Intel Xeon).", "phonopy, phonon dispersion from given force constants (4 atoms): 1 s on 4 vCPUs (Intel Xeon).", "Together these used 3.2 vCPU-hours."]}}